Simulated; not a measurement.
{"formula": "AlSnSbO6", "space_group": "P-31c", "property": "point defect", "of": {"defect": "F on O's site"}, "method": {"name": "HSE06 supercell at one k-point, with the atoms held where r²SCAN left them after a search in PBEsol, and corrected for its size", "program": "VASP 6.6.1, with our DFT code for the band gap and the permittivities, and pydefect 0.10.1 for the correction"}, "notes": ["Charges from +1 to −1 were calculated, in a supercell of 72 atoms whose images lie 10.0 Å apart. There, at one mean-value k-point, away from Γ, VASP relaxed eleven defect structures with PBEsol, and then, with r²SCAN, the best at each charge that the defect held. A relaxation stops, often at its first step in the second functional, once it is predicted to gain under 4 meV more in the first or 8 meV in the second, and that gain is counted. One that runs out of steps may have up to 50 meV left. The size correction (after Kumagai and Oba) uses a static permittivity of 10.7 to 12.3 by axis.", "Only the nearest neighbours are listed, so longer bonds may be left out.", "The remaining notes are on the crystal's structure and ground state.", "The gap in r²SCAN is typically 20 to 30% too narrow, by our tests."], "caution": "Some of these results are doubtful; see the notes after them.", "values": {"host_band_gap_eV": 3.56, "stable_charges": [1, 0], "transition_levels": [{"charges": "+1/0", "above_valence_band_eV": 3.53, "below_conduction_band_eV": 0.03, "kind": "shallow donor"}]}, "structure": {"cell": {"a": 4.997, "c": 8.867}, "sites": [["Al", "2c", "1/3", "2/3", 0.25], ["Sn", "2b", 0, 0, 0], ["Sb", "2d", "2/3", "1/3", 0.25], ["O", "12i", 0.0113, 0.3521, 0.1323]], "relaxed_in": "r²SCAN", "starting_structure": "a calculated one from the Alexandria database"}, "ground_state": {"method": "r²SCAN", "program": "our DFT code", "energy_above_hull_meV_per_atom": 42, "magnetic_order": "none"}, "notes_on_the_results": {"notes": ["VASP then ran HSE06 on two of the defect's structures and on the perfect cell, with the atoms held. Those are the states that were stable in r²SCAN or might become so, and the hybrid hasn't tested any other charge. The valence-band top is the perfect cell's highest level, moved by r²SCAN's step from its k-point to the true top, and the gap of 3.6 eV is HSE06's by our DFT code. These values leave out spin–orbit coupling, which hardly changes the ground state's gap.", "As the Fermi level rises through the gap, the defect's charge goes from +1 to 0. (+1/0) is shallow: no deeper state of its electron was found, and a hydrogen-like model with a calculated band mass of 0.27 free-electron masses binds it by roughly 0.03 eV. No negative state was found to be stable in the gap.", "Counting from the valence-band top, the study from r²SCAN's energies, in the same gap, has (+1/0) shallow, about 0.03 eV from the conduction-band bottom by a hydrogen-like model.", "At a charge of +1, it has 1 Al at 2.00 Å, 1 Sb at 2.12 Å and 1 Sn at 2.27 Å, where O had 1 Al at 1.90 Å, 1 Sb at 1.98 Å and 1 Sn at 2.09 Å.", "In HSE06 some of the charge is in a band at a charge of 0, so that state is left out.", "At a charge of −1 the extra electrons spread widely from each of the search's usual starting structures that settled in PBEsol, whose conduction band lies too low. So four distorted starting structures were relaxed again at a k-point where that band lies 1.01 eV higher. The lowest structure that kept those electrons localised was relaxed in r²SCAN at the usual k-point, and kept them there too.", "These further numbers aren't settled. A state at a charge of 0 isn't counted, since some of the charge is in a band. If it is counted, then by HSE06's own states, at +1 and 0, (+1/0) lies 0.45 eV inside the conduction band. The energy of so spread an electron depends on the cell. At its one k-point, the perfect crystal's lowest empty level lies 0.88 eV above the conduction-band bottom, and the electron gains up to 0.17 eV by exchange with itself.", "A shallow level's depth isn't the hybrid's own, since the model takes its mass and permittivity from the study in r²SCAN. HSE06 often makes so wide a gap too narrow, by a few tenths of an eV or, in the widest, by over 2 eV, so levels may lie further from one edge or both than is given, and one just inside the true gap may be missed."], "on_the_method": {"known_error": "Twenty donors' levels were 0.13 eV from measured ones on average, but the eight deeper than 0.1 eV were 0.3 off and the worst 1.2."}}, "run_times": {"this_property": ["Our DFT code, r²SCAN single point (18 atoms, 75 k-points): 11 s on 4 vCPUs (Intel Xeon).", "Our DFT code, HSE06 single point with band energies (18 atoms, 75 k-points, bands at 1 k-point): 76 s on 16 vCPUs (Intel Xeon).", "Our DFT code, r²SCAN single point with band energies (18 atoms, 144 k-points, bands at 4 k-points): 13 s on 4 vCPUs (Intel Xeon).", "Our DFT code, r²SCAN DFPT Γ-point phonons, permittivity and Born charges with their ground state (18 atoms, 75 k-points, further k-points of its own for the field's response): 55 s on 16 vCPUs (Intel Xeon).", "pydefect, finite-size charge corrections, 18 runs: 1 to 3 s each on 4 vCPUs, summing to 36 s.", "Its runs, timed or not, include those on the perfect crystal, and the semilocal search for the defect's structures."]}}